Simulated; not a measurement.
{"defect": "N in place of O", "place": "0.5 Å into the amorphous SiO₂ from interface 2, Si(001) under SiO₂", "stack": "SiO₂ on Si(001)", "series": ["N on the O site in a stack of SiO₂ on Si(001), by its depth at interface 2, Si(001) under SiO₂"], "model": "The clean cell has 258 atoms and is 12.2 × 12.2 Å in the plane. It repeats 18 Å of Si and 12 Å of amorphous SiO₂, with no vacuum. In the plane the Si has r²SCAN's lattice constant (a = 5.444 Å). The film is one small, fully bonded network of about 2.3 g/cm³, which stands in for the glass. The channel's atoms with one, two and three bonds to O number 2, 6 and 2 at interface 1, and 4, 5 and 2 at interface 2. The cell is one of 48 networks that were annealed by switching bonds under a model of springs, with six H atoms on chosen sorts of site. The learned potential PET-MAD relaxed the lowest, and r²SCAN chose among eight for a low energy, a clean gap, a small field in the channel and a usual density. The cell was aged until 47 anneals and pushes with PET-MAD proposed nothing that r²SCAN put 0.01 eV lower. r²SCAN then relaxed its atoms and its period. A real interface has many local structures, and this is only one.", "method": "Plane-wave PAW DFT in our DFT code, with waves that fade out about a cutoff of 510 eV and end at 561, the one k-point (¼, ¼, ¼) and 0.01 eV of Gaussian smearing. The meta-GGA r²SCAN and the screened hybrid HSE06 each relaxed all the atoms, at a fixed lattice. The learned potential PET-MAD, which knows no charge, relaxed 48 starts near this site and proposed 10 forms. Rough neutral single points, and then the relaxed states' orbitals, suggested which charges could be stable with the Fermi level between about -1.6 and 2.7 eV on HSE06's scale below. No charge past ±4 was tried, nor past ±2 in a cell that differs from the clean one only by an O atom or an added H. r²SCAN relaxed the likeliest forms, and some that were built by rule, with the charge +3, +2, +1, 0 or −1. In each charge that it held, it also relaxed any new form among the lowest two that another learned potential found from those forms and 32 or more distortions. That search had two rounds, whose starts and forms are counted together, repeats included. The second had more and other distortions, and handed up to twice as many forms to r²SCAN. HSE06 relaxed the lowest of them and further starts, with the charge +1, 0 or −1. Each charge's lowest state was then solved again, in every functional, with a free spin and a search for lower electronic states. A charge counts only if it stays at the defect. Its periodic images are removed by this study's own solution of Komsa and Pasquarello's model, with a Gaussian charge and a fitted dipole between layers of calculated permittivity, lined up at the far atoms. As a check, HSE06 relaxed each state again in a cell of twice the area, without that search. A layer's band edges are calculated apart, in the same functional on a k-mesh, and lined up by the potential at its inner atoms. They are the bulk material's, and lack a thin layer's confinement, though a monolayer's are those of the lone sheet. A crystal's have r²SCAN's shift from spin–orbit coupling, which nothing else has, and a glass's lie in the tails of its bands. No energy has vibrations or temperature.", "known_errors": "Against 10 measured levels of dangling bonds at Si and SiC under SiO₂, HSE06 was 0.58 eV off on average (28% of the gap). That failed our check, as it did no better between like cases than predicting no change. On Si its +1/0 levels were on average 0.31 eV too low (28%), and its 0/−1 levels 0.13 eV too high (12%). On SiC those of a C adatom over a second-layer C, which may not be the measured centre, were 2.01 eV too high (62%). Against 46 measured levels of main-group defects in bulk crystals, placed in the middle of such stacks' channels, HSE06 gave a value for 43, and was 0.13 eV off on average (7% of the gap). That missed our marks, but beat predicting no change between like cases. Against 24 measured levels of transition metals placed likewise, HSE06 was 0.18 eV off on average (13% of the gap). That passed our check. Against 9 measured levels in insulators, which are less surely assigned, HSE06 gave a value for 7, and was 0.54 eV off on average (8% of the insulator's calculated gap), mostly too low. That missed our marks, but beat predicting no change between like cases. Against 36 measured valence offsets at insulators, HSE06 was 0.73 eV off on average (36% of their size), mostly too low. That missed our marks, but beat predicting no change between like cases. HSE06's isotropic hyperfine couplings were a median of 22% from 9 measured ones. That missed our marks, but beat predicting no change between like cases. This stack's HSE06 barrier for holes from Si into amorphous SiO₂, as a mean over its interfaces, is 0.74 eV (17%) under the median of 4 laboratories' measurements. This stack's HSE06 barrier for electrons from the valence edge of Si into amorphous SiO₂, as a mean over its interfaces, is 0.49 eV (12%) under the median of 2 laboratories' measurements. A 4×4 k-mesh moved r²SCAN's formation energies of seven defects by up to 0.03 eV (about 1%) in a stack on Si that is 12 Å wide, and a Si vacancy's by 0.18 eV (about 5%) in one of 11 Å. The search for forms had one round unless the method says two, and it can miss a lower one, above all in a glass. After one round, a harder search put some charge over 0.1 eV lower in r²SCAN in 18 of 70 random defects, by 0.55 eV on average (19% of those formation energies) and up to 1.3. After two, a third round did so in 8 of 50 others, by 0.47 eV on average (23% of those formation energies) and up to 1.0. A state with fewer than two unpaired electrons had our DFT code's light search for lower electronic states, and its standard one lowered none of 180 such states. In 139 defects, VASP's r²SCAN levels on the same structures differed by 0.02 eV on average (0.8% of the first layer's HSE06 gap).", "notes": ["In HSE06 these atoms have left their sites in the clean stack, by up to 2.4 Å: in charge +1, O257. The energies and levels of such a charge include that rearrangement.", "In charge +1 the atoms ended in different forms in HSE06 and r²SCAN, so part of their difference is one of structure.", "The defect may have further levels in its own layer's wider gap, since a charge whose orbital lies in the bands of Si can't be kept on it here.", "At a level outside the gap of Si, one of the two charges would in time give its carrier to those bands. It stays at the defect here, since this thin cell's gap is wider or its own atoms hold it."], "conventions": "Edges, levels and orbitals count from each functional's own valence edge of Si, where that layer comes nearest to the defect. A formation energy has the Fermi level there, and exchanges atoms with N₂ molecules and O₂ molecules. Atoms keep their numbers in the clean stack. The near atoms' places count from the defect's centre, with z across the layers. Each is at its periodic image nearest that, so a bond may cross the cell's edge. An IAO charge is an atom's charge in our DFT code's intrinsic atomic orbitals. A distortion includes any shift of whole layers against each other, which so small a cell can exaggerate.", "the_site_in_the_clean_stack_in_HSE06": {"atoms": [{"atom": "O217", "bonds_angstrom": ["Si 1.627", "Si 1.650"], "bond_angles_degrees": [148.0], "iao_charge": -0.9}]}, "band_edges_eV": {"HSE06": {"Si": {"valence": 0.0, "conduction": 1.13}, "amorphous SiO₂": {"valence": -3.85, "conduction": 3.62}}, "HISS": {"Si": {"valence": 0.0, "conduction": 1.41}, "amorphous SiO₂": {"valence": -4.37, "conduction": 4.17}}, "TASK": {"Si": {"valence": 0.0, "conduction": 1.0}, "amorphous SiO₂": {"valence": -3.65, "conduction": 4.85}}, "r²SCAN": {"Si": {"valence": 0.0, "conduction": 0.76}, "amorphous SiO₂": {"valence": -3.26, "conduction": 3.1}}, "G₀W₀ from HSE06, in the bulk crystal, on HSE06's scale, with no like correction to the defect's levels": {"known_error": "G₀W₀'s edges aren't shown to be better than the hybrids'. It has no vertex terms or vibrations, its gap of Si is 1.41 eV, or 26% over the 1.12 measured at room temperature, and a start from r²SCAN made seven crystals' gaps 6 to 15% narrower.", "Si": {"valence": -0.55, "conduction": 0.86}}}, "lowest held charges as the Fermi level rises through the gap of Si": {"HSE06": ["0", "−1"], "HISS": ["0", "−1"], "TASK": ["−1"], "r²SCAN": ["0", "−1"]}, "charge_transition_levels": [{"charges": "+1/0", "eV": {"HSE06": -0.83, "HISS": -0.64, "TASK": -1.73, "r²SCAN": -1.32}, "against Si": {"under the valence edge": ["HSE06", "HISS", "TASK", "r²SCAN"]}, "in_HSE06": {"both_charges_can_be_the_lowest": true, "mass_weighted_distortion_angstrom_root_u": 15.6, "note": "The two charges differ in their bonds, so the distortion and any relaxation energy include that rebonding, which may have a barrier.", "from the edges of Si, eV": {"over_valence": -0.83, "under_conduction": 1.95}, "from the edges of amorphous SiO₂, eV": {"over_valence": 3.03, "under_conduction": 4.44}, "eV in a cell of twice the area": -0.88}}, {"charges": "0/−1", "eV": {"HSE06": 0.11, "HISS": 0.2, "TASK": -0.05, "r²SCAN": 0.02}, "against Si": {"in the gap": ["HSE06", "HISS", "r²SCAN"], "under the valence edge": ["TASK"]}, "in_HSE06": {"both_charges_can_be_the_lowest": true, "mass_weighted_distortion_angstrom_root_u": 1.1, "from the edges of Si, eV": {"over_valence": 0.11, "under_conduction": 1.02}, "from the edges of amorphous SiO₂, eV": {"over_valence": 3.96, "under_conduction": 3.51}, "at the fixed atoms of charge 0": {"vertical_level_eV": 0.24, "relaxation_energy_eV": 0.13}, "at the fixed atoms of charge −1": {"vertical_level_eV": 0.04, "relaxation_energy_eV": 0.07}, "eV in a cell of twice the area": 0.12}}], "U = E(q+1) + E(q−1) − 2E(q), in eV, by q": {"0": {"HSE06": 0.94, "HISS": 0.84, "TASK": 1.69, "r²SCAN": 1.34}}, "charge_states": [{"charge": "+1", "formation_energy_eV": {"HSE06": 5.36, "HISS": 5.48, "r²SCAN": 5.59}, "in_HSE06": {"net_spin_moment_mu_B": 0, "atoms": [{"atom": "N259", "bonds_angstrom": {"Si174": 1.791, "Si4": 1.793, "Si15": 1.802}, "bond_angles_degrees": [89.7, 133.1, 133.8], "iao_charge": -1.05}, {"atom": "Si3", "bonds_angstrom": {"O234": 1.62, "Si13": 2.38, "Si12": 2.385, "Si4": 2.481}, "bond_angles_degrees": [102.6, 105.3, 106.3, 107.8, 109.3, 124.5], "iao_charge": 0.6, "iao_charge_in_the_clean_stack": 1.07}, {"atom": "O257", "bonds_angstrom": {"Si15": 1.739, "Si4": 1.81, "Si24": 1.815}, "bond_angles_degrees": [91.2, 131.5, 137.3], "iao_charge": -0.81, "iao_charge_in_the_clean_stack": -0.9}, {"atom": "Si15", "bonds_angstrom": {"O257": 1.739, "N259": 1.802, "Si5": 2.304, "Si26": 2.33}, "bond_angles_degrees": [90.1, 103.1, 108.4, 110.2, 114.8, 126.1], "iao_charge": 0.78, "iao_charge_in_the_clean_stack": -0.18}, {"atom": "Si24", "bonds_angstrom": {"O257": 1.815, "Si13": 2.344, "Si33": 2.353, "Si34": 2.393}, "bond_angles_degrees": [99.7, 101.2, 109.3, 110.8, 111.9, 123.0], "iao_charge": 0.42, "iao_charge_in_the_clean_stack": 0.0}], "new_bonds_angstrom": {"Si3–Si4": 2.48, "Si4–N259": 1.79, "Si15–O257": 1.74, "Si15–N259": 1.8, "Si24–O257": 1.82, "Si174–N259": 1.79}, "broken_bonds_angstrom": {"Si3–O257": 3.06, "Si15–Si24": 3.31}, "largest_move_of_a_host_atom_angstrom": {"within 5 Å": 2.34, "beyond": 0.56}, "included_correction_for_periodic_images_eV": 0.06, "near_atoms_angstrom": {"N259": [-0.3, 0.15, 0.64], "Si174": [1.06, -0.02, -0.52], "O205": [1.01, -1.51, -1.22], "Si4": [-1.43, -1.03, 1.38], "O187": [1.2, 1.04, -1.74], "Si15": [-0.68, 1.33, 1.94], "O188": [2.48, 0.15, 0.23], "O257": [-1.94, 0.28, 2.52], "Si17": [-0.2, -2.6, 2.58], "Si5": [-1.6, 3.21, 0.96], "Si9": [3.34, 0.77, 1.49], "O178": [-2.7, 2.63, -0.11], "Si161": [1.7, 2.42, -2.44], "O185": [-0.15, 3.82, 0.45], "O250": [0.3, 3.2, -2.61], "O242": [-3.01, -1.18, -2.75], "Si26": [0.59, 1.74, 3.84], "Si18": [2.32, 2.56, 2.54], "Si3": [-3.8, -1.7, 1.11], "O234": [-4.25, -1.47, -0.43], "Si24": [-3.28, 0.36, 3.74], "Si13": [-5.13, -0.22, 2.42], "Si12": [-3.89, -3.79, 2.25], "Si33": [-2.66, -1.43, 5.13], "Si34": [-3.72, 2.29, 5.08]}}, "change of HSE06's formation energy in a cell of twice the area, eV": 0.05, "higher_forms_without_the_electronic_search": {"HSE06": [{"eV_higher": 0.1, "net_spin_moment_mu_B": 0, "new_bonds_angstrom": {"Si4–N259": 1.68, "Si15–N259": 1.95, "Si174–N259": 1.79}, "broken_bonds_angstrom": {"Si15–Si24": 2.66}}], "r²SCAN": [{"eV_higher": 0.08, "net_spin_moment_mu_B": 0, "new_bonds_angstrom": {"Si4–Si174": 2.51, "Si4–N259": 1.76, "Si5–N259": 1.75, "Si15–N259": 1.72}, "broken_bonds_angstrom": {"Si4–Si15": 2.76, "Si5–Si15": 2.81}}]}}, {"charge": "0", "formation_energy_eV": {"HSE06": 4.54, "HISS": 4.84, "r²SCAN": 4.27}, "in_HSE06": {"net_spin_moment_mu_B": 1, "atoms": [{"atom": "N259", "bonds_angstrom": {"Si4": 1.616, "Si174": 1.653}, "bond_angles_degrees": [148.1], "iao_charge": -1.1}], "new_bonds_angstrom": {"Si4–N259": 1.62, "Si174–N259": 1.65}, "largest_move_of_a_host_atom_angstrom": {"within 5 Å": 0.18, "beyond": 0.09}, "hirshfeld_spins": {"N259": 0.17, "Si15": 0.13, "Si17": 0.1, "Si4": 0.09}, "hyperfine_couplings_MHz": [{"atom": "Si17", "isotope": "Si-29", "isotropic": -49.1, "principal_values": [-85.3, -31.6, -30.5]}, {"atom": "Si15", "isotope": "Si-29", "isotropic": -22.7, "principal_values": [-69.4, 0.4, 0.8]}, {"atom": "Si4", "isotope": "Si-29", "isotropic": 44.2, "principal_values": [27.7, 50.7, 54.1]}, {"atom": "N259", "isotope": "N-14", "isotropic": 12.6, "principal_values": [3.0, 3.3, 31.6]}], "localised_orbitals": [{"eV": 0.14, "spin": "down", "filling": 0.0, "share_on_the_near_atoms": 0.56, "largest_shares": {"N259": 0.15, "Si15": 0.13, "Si17": 0.1, "Si4": 0.08}}], "included_correction_for_periodic_images_eV": -0.01, "near_atoms_angstrom": {"N259": [0.0, 0.0, 0.0], "Si4": [-0.94, -0.62, 1.16], "Si174": [1.39, -0.11, -0.89], "O205": [1.41, -1.6, -1.57], "O188": [2.76, 0.16, -0.02], "O187": [1.64, 0.89, -2.15], "O257": [-2.46, -1.17, 0.85], "Si15": [-1.44, 1.19, 2.63], "Si17": [-0.16, -2.46, 2.51], "O185": [-0.28, 3.54, 0.65], "Si5": [-1.75, 2.99, 1.15], "Si9": [3.33, 0.75, 1.38], "O178": [-2.79, 2.5, -0.02], "Si161": [1.84, 2.41, -2.57], "O250": [0.35, 3.03, -2.55], "Si18": [2.17, 2.42, 2.54], "O242": [-3.03, -1.29, -2.52]}}, "change of HSE06's formation energy in a cell of twice the area, eV": -0.01, "higher_forms_without_the_electronic_search": {"r²SCAN": [{"eV_higher": 1.28, "net_spin_moment_mu_B": 1, "new_bonds_angstrom": {"Si4–N259": 1.6, "Si17–O257": 1.67, "Si174–N259": 1.67}, "broken_bonds_angstrom": {"Si3–O257": 3.51, "Si4–Si17": 3.07}}]}}, {"charge": "−1", "formation_energy_eV": {"HSE06": 4.65, "HISS": 5.03, "r²SCAN": 4.29}, "in_HSE06": {"net_spin_moment_mu_B": 0, "atoms": [{"atom": "N259", "bonds_angstrom": {"Si4": 1.631, "Si174": 1.632}, "bond_angles_degrees": [143.0], "iao_charge": -1.18}], "new_bonds_angstrom": {"Si4–N259": 1.63, "Si174–N259": 1.63}, "largest_move_of_a_host_atom_angstrom": {"within 5 Å": 0.18, "beyond": 0.11}, "localised_orbitals": [{"eV": -0.89, "spin": "both", "filling": 1.0, "share_on_the_near_atoms": 0.41, "largest_shares": {"N259": 0.26}}], "included_correction_for_periodic_images_eV": 0.1, "near_atoms_angstrom": {"N259": [-0.02, 0.09, -0.03], "Si4": [-0.93, -0.58, 1.15], "Si174": [1.36, -0.11, -0.88], "O205": [1.4, -1.6, -1.58], "O188": [2.75, 0.13, -0.02], "O257": [-2.45, -1.18, 0.8], "O187": [1.67, 0.87, -2.16], "Si15": [-1.45, 1.16, 2.6], "Si17": [-0.17, -2.43, 2.45], "O185": [-0.29, 3.57, 0.66], "Si5": [-1.75, 2.99, 1.18], "Si9": [3.32, 0.73, 1.38], "O178": [-2.79, 2.51, -0.01], "O250": [0.36, 3.01, -2.54], "Si161": [1.85, 2.39, -2.56], "Si18": [2.16, 2.39, 2.54], "O242": [-3.03, -1.29, -2.52]}}, "change of HSE06's formation energy in a cell of twice the area, eV": 0.0, "higher_forms_without_the_electronic_search": {"r²SCAN": [{"eV_higher": 0.6, "net_spin_moment_mu_B": 0, "new_bonds_angstrom": {"Si1–O188": 1.65, "Si4–N259": 1.64, "Si9–Si174": 2.41, "Si174–N259": 1.64}, "broken_bonds_angstrom": {"Si1–Si9": 3.17, "Si174–O188": 3.5}}, {"eV_higher": 0.91, "net_spin_moment_mu_B": 0, "new_bonds_angstrom": {"Si4–O188": 1.63, "Si4–N259": 1.65, "Si9–Si174": 2.55, "Si17–O188": 1.62, "Si174–N259": 1.65}, "broken_bonds_angstrom": {"Si4–Si17": 3.1, "Si9–O188": 3.85, "Si174–O188": 3.11}}]}}], "to_add_to_HSE06's_formation_energies_eV": {"with O from amorphous SiO₂ that is in equilibrium with the element Si": -4.29}, "charges_tried_and_not_held": {"r²SCAN": {"+3": "a hole lay in the stack's own filled states, wholly or in part", "+2": "a hole lay in the stack's own filled states, wholly or in part"}}, "agreement_of_the_functionals": {"formation_energies_of_one_sign": "3 of 3"}, "run_times": ["r²SCAN relaxation in our DFT code (258 atoms): 66 s on 16 vCPUs (AMD EPYC).", "search of the defect's forms with the learned potential PET-MAD, 2 runs (258 atoms): 202 to 414 s each on 16 vCPUs (AMD EPYC).", "r²SCAN single point with a search for lower states in our DFT code (258 atoms): 119 s on 16 vCPUs (AMD EPYC).", "r²SCAN rough single points on the proposed forms in our DFT code, 2 runs (258 atoms): 39 to 124 s each on 16 vCPUs (AMD EPYC 9755).", "r²SCAN relaxation in our DFT code, 20 runs (258 atoms): 12 to 23 s each on one H100.", "relaxations with a learned potential, and not DFT, 6 runs (258 atoms): 8 to 19 s each on one shared H100.", "r²SCAN single point with a search for lower states in our DFT code, 3 runs (258 atoms): 11 to 15 s each on one H100.", "HSE06 relaxation in our DFT code, 9 runs (258 to 516 atoms): 16 to 79 s each on one H100.", "HSE06 single point with a search for lower states in our DFT code (258 atoms): 34 s on one H200.", "HSE06 single point with a search for lower states in our DFT code, 5 runs (258 atoms): 35 to 39 s each on one H100.", "HISS single point with a search for lower states in our DFT code, 3 runs (258 atoms): 50 to 51 s each on one H100.", "HISS single point with a search for lower states in our DFT code (258 atoms): 60 s on one H200.", "TASK single point with a search for lower states in our DFT code, 3 runs (258 atoms): 12 to 15 s each on one H100.", "TASK single point with a search for lower states in our DFT code (258 atoms): 103 s on 16 vCPUs (AMD EPYC).", "HSE06 relaxation in our DFT code (516 atoms): 35 s on one H200."]}